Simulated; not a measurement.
{"formula": "Fr3Pu2Cl8", "space_group": "P-1", "property": "magnetic ground state among collinear orders", "method": {"name": "r²SCAN+rVV10", "program": "dft", "known_error": "On compounds of Ce, Yb and the actinides in our tests, it told rightly whether a magnet has a net moment or is an antiferromagnet in 29 of 41, and gave moments to 30 of 43 that have no magnetic order."}, "notes": ["The moments are spins alone, and a site's is that within a sphere whose radius is about 0.4 of its atom's shortest bond.", "The values with spin–orbit coupling rest on a further run, with no atom moved and the spins started along c. All the others leave it out. A small change in an actinide's spin doesn't show that the coupling matters little.", "Nearly all the compounds of Fr from which the hull is built are copies of like elements' compounds, so a missing competing phase is likelier than usual.", "A partly filled 5f shell has several states in r²SCAN, and a calculation can end in one that is up to 0.1 eV per atom above the lowest, with another gap and another ranking of the magnetic orders.", "The moments on plutonium are the spins alone, without the orbital moment, which opposes the spin and is usually as large or larger. The real moments on plutonium, and their order, may be quite different, or they may vanish. With five 5f electrons plutonium's real moment is about 1 μB at most, and with six it is zero, so a larger spin here doesn't mean a larger real moment.", "r²SCAN puts the filled 5f levels of plutonium too high and the empty ones too low, so the real gap may be much wider than r²SCAN's, as it was by 1.5 to 2 eV in our tests of three dioxides."], "caution": "Some of these results are doubtful; see the notes after them.", "structure": {"cell": {"a": 7.174, "b": 7.288, "c": 10.239, "alpha": 113.41, "beta": 90.37, "gamma": 105.54}, "sites": [["Fr", "1a", 0, 0, 0], ["Fr", "2i", 0.3953, 0.7555, 0.1755], ["Pu", "2i", 0.2539, 0.494, 0.6118], ["Cl", "2i", 0.0257, 0.7605, 0.6317], ["Cl", "2i", 0.1101, 0.352, 0.8164], ["Cl", "2i", 0.4937, 0.2441, 0.4976], ["Cl", "2i", 0.5294, 0.7533, 0.8481]], "relaxed_in": "r²SCAN+rVV10", "starting_structure": "a guess, made by putting other elements into another crystal's structure, with its cell estimated from like compounds, by learned potentials and a fit to DFT's volumes"}, "values": {"magnetic_order": "ferromagnetic", "kind_of_order_is_decided_in_this_method": false, "net_moment_μB_per_formula_unit": 11.0, "magnetisation_T": 0.27, "site_moments_μB": {"Pu": 5.08}, "with_spin_orbit": {"sizes_of_spin_moments_μB": {"Pu": 4.92}, "net_spin_moment_μB_per_formula_unit": 10.73}, "without_it_on_the_same_k_points": {"sizes_of_spin_moments_μB": {"Pu": 5.08}, "net_spin_moment_μB_per_formula_unit": 11.0}}, "ground_state": {"method": "r²SCAN+rVV10", "program": "dft", "energy_above_hull_meV_per_atom": 33}, "notes_on_the_results": {"notes": ["By their coarse meshes of k-points, the list's energies can be several meV off.", "The crystal's relaxation moved far from the starting structure.", "The magnetic order is undecided, since the lowest states are too close to rank with confidence. One of them has opposed spins and no net moment, and the values are for another.", "This is the lowest state found from 22 collinear starts. The list's distances and energies, per Pu, are from rougher runs with fewer k-points, on the structure relaxed from parallel spins. With the full k-points, and relaxed only where that promised a gain, the best other state lies 0.1 meV per Pu higher. In the rougher runs, an opposed order at +2.7 meV per Pu has a gap in r²SCAN+rVV10 that is 0.08 eV wider than parallel spins'. The list leaves out further states, from +2.6 up."]}}